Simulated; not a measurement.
{"material": "amorphous In₆₈Mg₁₈Al₁₄ oxide", "nominal_atomic_percent": {"Al": 5.81, "In": 28.22, "Mg": 7.47, "O": 58.51}, "how_its_cells_were_made": "The learned potential PET-MAD-S 1.6 cooled 6 melts of about 100 atoms (starting temperature 3000 to 3500 K) at 67 to 200 K/ps, with its pressure corrected to DFT's, to 45% of their starting temperature, and then to 300 K in a few ps. VASP, in r²SCAN+rVV10 without spin, then relaxed each glass's atoms and volume at 0 K. Springs kept the hot anions from pairing. So fast a quench leaves more disorder than a real glass has, and the composition may really crystallise or unmix.", "cell": "Number 1 of 6. One cell's values scatter about the glass's.", "atoms_in_the_cell": {"Al": 6, "In": 28, "Mg": 7, "O": 58}, "structure": {"method": "A learned potential's quench, last relaxed in r²SCAN+rVV10 by our DFT code.", "cubic_cell_side_angstrom": 10.841, "positions_angstrom": {"Al": [[2.1, 6.49, 4.67], [5.09, 1.19, 1.67], [10.28, 7.67, 3.43], [7.7, 1.34, 4.52], [5.59, 4.0, 0.55], [0.12, 8.22, 6.37]], "In": [[8.68, 3.23, 6.87], [10.74, 5.08, 1.51], [7.8, 7.42, 10.6], [6.36, 10.46, 10.25], [0.13, 7.35, 9.78], [0.89, 1.91, 0.8], [10.59, 2.69, 3.99], [6.69, 0.88, 7.28], [5.23, 6.96, 2.44], [7.88, 9.63, 2.18], [0.85, 2.62, 8.38], [5.36, 8.59, 7.78], [0.25, 5.02, 6.71], [5.15, 10.28, 4.67], [10.52, 0.49, 6.3], [9.65, 10.37, 9.62], [4.99, 6.3, 5.41], [3.76, 1.64, 9.32], [2.84, 4.72, 9.94], [2.71, 10.45, 7.4], [8.43, 6.83, 7.56], [7.54, 8.5, 5.09], [3.08, 4.03, 2.81], [2.71, 9.83, 0.16], [8.09, 5.14, 4.18], [8.47, 2.1, 1.2], [5.78, 4.65, 8.25], [2.51, 0.91, 3.79]], "Mg": [[5.53, 3.25, 4.9], [8.82, 4.42, 10.03], [2.65, 6.8, 7.9], [0.06, 10.04, 1.56], [2.29, 6.82, 1.44], [4.44, 7.24, 10.3], [2.95, 3.6, 6.24]], "O": [[3.21, 6.23, 3.26], [3.66, 8.18, 1.03], [8.85, 1.69, 3.2], [5.02, 0.21, 8.36], [4.49, 0.44, 0.18], [2.0, 4.53, 7.9], [2.03, 2.76, 10.15], [10.68, 2.89, 6.12], [3.24, 10.49, 5.39], [6.5, 7.05, 6.7], [7.32, 3.68, 0.42], [6.94, 2.95, 7.89], [3.4, 8.62, 8.31], [10.45, 0.98, 8.33], [1.43, 2.67, 2.69], [4.83, 4.4, 6.37], [9.22, 8.43, 6.3], [2.06, 4.85, 1.15], [0.49, 6.97, 2.21], [4.73, 3.51, 9.85], [2.24, 0.16, 9.4], [6.95, 7.77, 1.65], [4.36, 0.32, 2.95], [1.78, 0.13, 1.71], [3.15, 7.0, 5.98], [0.48, 9.2, 10.66], [9.83, 9.26, 2.9], [2.65, 1.91, 7.39], [5.52, 8.13, 4.23], [0.55, 0.79, 4.47], [6.36, 9.73, 6.42], [7.48, 5.72, 9.13], [0.8, 9.7, 6.87], [0.54, 6.98, 7.57], [9.01, 5.33, 6.22], [4.3, 6.02, 8.78], [10.11, 3.36, 0.51], [9.6, 6.12, 0.03], [9.16, 8.14, 9.02], [2.07, 6.7, 10.09], [6.0, 1.36, 5.22], [9.85, 4.5, 3.28], [5.99, 8.39, 9.76], [0.63, 7.54, 4.8], [10.01, 4.01, 8.45], [1.6, 4.86, 5.09], [9.99, 0.7, 0.62], [4.98, 5.66, 0.74], [8.54, 1.05, 6.08], [8.65, 7.11, 3.89], [8.23, 9.51, 0.18], [7.59, 3.26, 4.92], [5.97, 5.3, 3.81], [4.79, 2.94, 1.75], [7.79, 0.32, 8.98], [7.32, 10.36, 4.0], [3.58, 2.86, 4.43], [6.8, 0.73, 1.36]]}}, "density": {"method": "The volume that VASP's r²SCAN+rVV10 gave after the learned potential's quench.", "known_error": "It was 4% from the measured density (root mean square) in 45 oxide glasses and dense films.", "g_per_cm3": 5.83}, "thermal_conductivity": {"method": "Calculated by the harmonic theory of Allen and Feldman, in r²SCAN+rVV10 without spin, by our plane-wave PAW DFT code. That relaxed the cell's atoms again at its volume, to 0.003 eV/Å, and found its force constants by perturbation theory, at 500 eV and Γ. They were interpolated to 4×4×4 wavevectors, with the long-ranged forces of the Born charges. A mode's diffusivity sums its couplings to the others by the heat flux, and we gave that sum's delta function a Gaussian's standard deviation of 1.1 meV, which is four spacings of the lower half of the modes. The modes have Bose–Einstein statistics, and the structure is frozen at every temperature. Anharmonicity, the long free paths of sound waves, any electrons' heat and a film's interfaces are left out.", "known_error": "It usually reads low, and it failed its check on films. For about 55 bulk oxide glasses at room temperature, it gave a median 0.8 of the measured value, and 0.65 to 1.1 for eight in ten. About a quarter of those were measured as diffusivities, which we multiplied by our own heat capacities. For 19 oxide and nitride films the median was 0.8 too, but that range was 0.5 to 1.6, and it predicted the changes between one laboratory's films no better than assuming none. In–Zn and In–Ga–Zn oxides read 0.45 to 0.75, and no oxide of Hf or Zr could be checked. Other temperatures are nearly unchecked, and the cold values can be much lower still, as Si₃N₄'s was at 100 K.", "at_300_k_w_per_m_k": 0.782, "along_x_y_and_z_at_300_k_w_per_m_k": [0.8, 0.771, 0.774], "by_temperature_w_per_m_k": {"100 K": 0.402, "150 K": 0.551, "200 K": 0.657, "250 K": 0.731, "300 K": 0.782, "400 K": 0.843, "500 K": 0.876, "600 K": 0.896}}, "dielectric_response": {"method": "Perturbation theory in r²SCAN+rVV10 by our DFT code, on a shifted 2×2×2 mesh, with the ions' part from the harmonic modes at Γ. One soft mode can dominate that part in a cell.", "known_error": "These weren't themselves checked against measurements. In 356 oxide cells both constants were a median 2% above those of a method in VASP, whose static constant erred by about 25% against measured oxides. That one was 1.6 to 1.8 times too high for five of nine films with much La or Zr, and only 0.4 to 0.6 of the four highest measured constants, those of Nb₂O₅, SrTa₂O₆, LaLuO₃ and a bismuth borate.", "electronic_dielectric_constant": 3.95, "static_dielectric_constant": 12.5, "mean_born_charges_e": {"Al": 2.74, "In": 3.17, "Mg": 2.03, "O": -2.06}}, "notes_on_the_results": {"remarks": ["1 of the 6 melts showed Bragg peaks at first, and ended amorphous only when cooled again, faster."]}, "run_times": ["r²SCAN+rVV10 relaxation, perturbation theory with a field and Allen–Feldman sums in our DFT code (99 atoms): 558 s on 16 vCPUs (AMD EPYC)."]}